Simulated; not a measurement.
{"formula": "As2Te3", "space_group": "C2/m", "property": "the elastic constants, and the bulk, shear and Young's moduli", "method": {"name": "small strains, starting from the crystal as relaxed in BLYP", "program": "our DFT code", "run_in": "BLYP", "as_run": ["Our DFT code strained the relaxed crystal, in BLYP."], "by_quantity": ["elastic constant C₁₁, elastic constant C₁₂, elastic constant C₁₃, elastic constant C₃₃, elastic constant C₄₄, elastic constant C₆₆: BLYP; from a calculation that gave no moduli"], "in_general": "The cell is strained slightly along each independent direction, its atoms are relaxed, and the elastic constants are read from the stresses, in the ground state's own method and magnetic order. The moduli are Hill's means for a dense polycrystal at 0 K. They say how a perfect crystal gives at first, and nothing of when it yields or breaks. Our DFT code, VASP or ABINIT gives the forces and stresses, and our own scripts fit the constants to them. Outside our DFT code they also relax the atoms, and they correct VASP's stress for its cutoff."}, "notes": ["Our DFT code strained the relaxed crystal, in BLYP."], "caution": "Some of these results are doubtful; see the notes after them.", "structure": {"cell": {"a": 28.891, "b": 4.157, "c": 10.965, "beta": 95.03}, "sites": [["As", "4i", 0.1851, 0, 0.42], ["As", "4i", 0.2711, 0, 0.8636], ["Te", "4i", 0.1879, 0, 0.975], ["Te", "4i", 0.2668, 0, 0.3228], ["Te", "4i", 0.3602, 0, 0.7096]], "relaxed_in": "BLYP", "starting_structure": "a measured one from the Crystallography Open Database"}, "values": {"bulk_modulus_in_GPa": null, "shear_modulus_in_GPa": null, "Young's_modulus_in_GPa": null}, "notes_on_the_results": {"notes": ["Elastic constants in GPa (atoms relaxed under strains of about 1%, x along a and y in the plane of a and b): C₁₁ = 0.0, C₁₂ = 0.0, C₁₃ = 0.1, C₂₂ = 31.3, C₂₃ = 4.4, C₃₃ = 6.8, C₄₄ = 6.0, C₅₅ = 0.1, C₆₆ = 0.0, C₁₅ = 0.0, C₂₅ = −0.4, C₃₅ = −0.6, C₄₆ = −0.5.", "No moduli are given, since the strain ε₁ costs too little to tell whether the crystal is mechanically stable."], "on_the_method": {"caveats": ["Its layers, chains or molecules are all but unbound in this functional, so its volume probably depends on where the relaxation stopped."]}}, "run_times": {"this_calculation": ["Our DFT code, BLYP relaxation in a fixed cell for the elastic constants, 9 runs (10 atoms, 80 k-points): from 11 s (cell with vacuum, 1 step) to 73 s (cell with vacuum, 8 steps) on 16 vCPUs, summing to 6.3 min.", "Our DFT code, BLYP single point for the elastic constants (10 atoms, 80 k-points, cell with vacuum): 12 s on 4 vCPUs (AMD EPYC).", "Together these used 1.7 vCPU-hours."]}}